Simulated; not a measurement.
{"formula": "Ca2GeO4", "space_group": "Pnma", "property": "barrier to an ion's migration", "of": {"ion": "Ca", "charge": 2, "mechanism": "vacancy", "path": "the easiest that leads in all three directions"}, "method": {"name": "r²SCAN in a supercell, on paths from nudged elastic bands in the learned potential PET-MAD", "program": "The DFT code, with UPET 0.3.1 and ASE 3.30 for the paths", "known_error": "For doubly charged ions in crystals without moments we have compared only four barriers with measurements, which plain r²SCAN missed by 0.1 to 0.3 eV, three of them too low."}, "notes": ["The barrier is the least energy, above the lowest form of one isolated vacancy, at which the hops that were found join into one network in three directions. The energy to make the vacancy, its binding to other defects, and zero-point motion are left out.", "The supercell has 56 atoms and repeats every 8.6 Å, with the crystal's lattice held. The vacancy is made by removing Ca²⁺, against a uniform background charge, so no polaron goes with it.", "The potential's own figures and the size corrections come from structures that the learned potential PET-MAD relaxed and DFT didn't. The potential was trained on r²SCAN, and has no notion of charge.", "Each energy has its own size correction, for the strain between the defect and its periodic copies, which the potential finds in a cell of 224 atoms. By a sum over point charges, the charge's interaction with its copies makes the barrier too high by about 0.4 eV divided by the static permittivity, which wasn't calculated.", "An element's sites are numbered in the order in which the structure lists them.", "The search follows a limited number of forms and hops, and can miss a lower path.", "Fixed settings of the search for hops, unless a run says otherwise: BFGS relaxes the defect's forms to 0.015 eV/Å or for 150 steps, whichever comes first. Each hop is first relaxed halfway along, in up to 5 of the roomiest ways past the atoms in between. Only hops that may bear on a barrier, and a few more, get a band, by one of those ways. Another way gets one only if its middle lies below that band's top, so a lower way can be missed. A band starts with 5 to 9 images between its ends, and has springs of 1 eV/Å² and the improved tangent. FIRE moves it to 0.3 eV/Å or for 25 steps, and then, with its top image climbing and looser limits for the others, to 0.04 eV/Å or for 80 steps. A band that passes a resting place is split there. A top image that hasn't settled is then moved on its own, by BFGS. A hop is given up if its ends relax to other places, if over 0.12 eV/Å is left on its top image, or if an atom jumps over 2.2 Å between images. In a larger cell BFGS relaxes each form and saddle to 0.01 eV/Å or for 110 steps, with a saddle kept from moving along its unstable mode, or along its band if none is found. It counts as lost there if its fastest atom's distance to one of its 4 nearest neighbours changes by over 0.3 Å. Any band still running 120 minutes into the search is stopped, and so is any relaxation at 180 minutes.", "Fixed settings of the denser bands in PET-MAD: up to 12 hops that still have no saddle, and may decide the easiest path or the barrier that was asked for, get such bands from two starts, and keep the lower. Those have 7 to 35 images between their ends, whatever number the run has set, and springs of 5 eV/Å². FIRE moves them whole for up to 250 steps, and only then do their top images climb, by BFGS. They are given up 220 minutes into the search, and in this potential the search's other two limits on time are 180 minutes longer than usual.", "Fixed settings of DFT's correction of a hop: it takes up to 10 quasi-Newton steps, which start from the potential's force constants and move no atom over 0.2 Å. They end once the next is predicted to change the energy by under 0.02 eV, or 0.06 after the last that is allowed, and that change is added. A saddle whose first forces reach 0.15 eV/Å (rms) is also tested by a step off it, if any step is left.", "The remaining notes are on the crystal's structure and ground state.", "The gap in r²SCAN is typically 20 to 30% too narrow, by our tests."], "caution": "The crystal's structure or ground state is in some doubt; see the notes after the results.", "structure": {"cell": {"a": 11.388, "b": 6.778, "c": 5.238}, "sites": [["Ca", "4a", 0, 0, 0], ["Ca", "4c", 0.2204, 0.25, 0.4922], ["Ge", "4c", 0.4039, 0.25, 0.9303], ["O", "4c", 0.0461, 0.25, 0.7124], ["O", "4c", 0.4072, 0.25, 0.2634], ["O", "8d", 0.1637, 0.5438, 0.2837]], "relaxed_in": "r²SCAN", "starting_structure": "a measured one from the Crystallography Open Database"}, "values": {"barrier_in_all_three_directions_eV": 1.73, "hops_calculated_in_DFT": [{"between": "Ca1 and Ca2", "length_Å": 3.61, "direction": "along ⟨110⟩", "saddle_above_the_lowest_form_eV": 1.56}, {"between": "Ca1 and Ca2", "length_Å": 4.03, "saddle_above_the_lowest_form_eV": 1.73}, {"between": "Ca1 and Ca2", "length_Å": 3.98, "saddle_above_the_lowest_form_eV": 1.79}], "neighbours_of_the_moving_ion": {"at_the_limiting_saddle": "3 O at 2.13 to 2.26 Å, 2 more O at 2.57 to 3.12 Å and 2 Ca at 3.12 to 3.44 Å", "nearest_other_atom_there": "O at 3.16 Å", "nearest_O_there_had_they_not_moved": "1.86 to 2.15 Å", "nearest_O_when_it_is_on_its_lattice_site": "6 at 2.30 to 2.46 Å"}, "size_correction_in_the_barrier_eV": -0.04, "by_the_learned_potential_alone": {"barrier_in_all_three_directions_eV": 1.82, "energies_along_the_limiting_hop_without_size_correction_eV": [0.0, 0.47, 1.21, 1.6, 1.74, 1.79, 1.87, 1.41, 1.18], "limiting_hop_bows_by_Å": 0.7}}, "ground_state": {"method": "r²SCAN", "program": "dft", "energy_above_hull_meV_per_atom": 0, "magnetic_order": "none"}, "notes_on_the_results": {"notes": ["As the potential relaxes it, without DFT, the vacancy is lowest at Ca1. It is 1.18 eV higher at Ca2.", "On the potential's vacancy and saddle, r²SCAN found forces of 0.24 eV/Å (rms). Relaxing them in r²SCAN moved atoms by up to 0.06 Å. That took 2 steps for the vacancy and 2 steps for the saddle.", "Of 7 candidate hops, the potential has a finished band for 4. With no correction for the cell's size, it has the limiting hop's top at 1.87 eV. The lowest hop that this calculation left to the potential is one from Ca1 to Ca1, of 3.39 Å along b, with its top at 1.09 eV. Those with no finished band include one from Ca2 to Ca2, of 4.34 Å, whose roughly relaxed middle lies at 2.94 eV.", "The easiest path, which crosses the crystal along b, takes 1.04 eV, by a calculation that rests partly on structures which only the potential relaxed.", "In the supercell the potential has 1.09 eV for the saddle that limits its own easiest path, and on the same structures, with no atom moved, a second potential, PET-OMat, has 1.02 eV.", "The remaining notes are on the crystal's structure and ground state.", "Learned potentials relaxed some other structures of this formula and put them higher, and DFT didn't calculate them, so one may still be lower."]}, "run_times": {"this_property": ["The learned potential PET-MAD, relaxations and nudged elastic bands for a vacancy's hops, then single points of the smaller cell in PET-OMat (55 atoms, at least 4 paths, minima and saddles relaxed again with 223 atoms): 6.4 min on 16 vCPUs (AMD EPYC).", "The learned potential PET-MAD, finite-difference Hessian to precondition DFT's steps, 4 runs (55 atoms): 37 to 42 s each on 4 vCPUs, summing to 2.6 min.", "r²SCAN single point, 14 runs (55 atoms, 1 k-point, charged cell): 17 to 32 s each on 4 vCPUs (Intel Xeon), summing to 4.9 min.", "Together these used 2.2 vCPU-hours."]}}